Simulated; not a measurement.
{"material": "amorphous Zr₀.₆Si₀.₄O₂ on InGaAs₂", "family": "amorphous insulators on silicon, germanium and other cubic channels", "design": {"channel": "InGaAs2", "host": "Zr", "guest": "Si", "share": 0.4, "nitrogen": 0}, "what": "one periodic stack of amorphous Zr₀.₆Si₀.₄O₂ and InGaAs₂(001), with two interfaces", "formula": "Ga24In24Zr30As40O112Si20", "method": "A stack is periodic, with two abrupt interfaces on InGaAs₂(001), and has no native oxide, interlayer, hydrogen or fixed charge. Both of the channel's faces end in Ga and In. The insulator has just enough extra anions to take the electrons of the faces' cut bonds. The channel is an unstrained, ordered cell of eight atoms, and not a random alloy. The insulator was melted and quenched between the faces by the learned potential PET-MAD, with every mass set to 25 u, under restraints that keep the channel whole, its back bonds free of anions, the anions apart and the film unpolarised. Then r²SCAN relaxed it for up to about eight steps at one k-point, with the channel's inner planes held, and lined up the two sides by the potentials at their atoms. The insulator's edges are medians over 6 cells of the glass alone, which PET-MAD quenched and r²SCAN relaxed. They are from PBE0 with 1/ε∞ of exact exchange, in one snapshot of PET-MAD's zero-point and 300 K vibrations. The channel's edges are HSE06's at r²SCAN's lattice, with the valence edge raised as spin–orbit coupling raises r²SCAN's. The code is our DFT code, but for the channel's lattice and spin–orbit shift and the glass's ε∞, which are VASP's.", "check_against_measurements": {"summary": "This method failed its check, against internal photoemission from one group on 12 channels and photoemission from seven groups on silicon. Between channels, a change in the insulator's conduction edge over the channel's valence edge was 0.68 eV off (root mean square), where 0.5 was allowed and predicting no change gives 0.70. A change of insulator was 0.69 eV off for electrons, against 0.64, and 0.87 for holes, against 0.92. Without silica, both were about twice as far off as predicting no change. Against internal photoemission, the conduction edges of insulators other than silica lay 0.5 eV too low on silicon, on average, and 0.5 eV too high on germanium. Barriers for holes were 0.7 eV too high on average, and Al₂O₃'s and HfO₂'s on silicon 0.9 to 2.3 eV too high. Nine of the alloy channels weren't compared, SiGe among them. The channel's gap, which the barrier for electrons subtracts, is unchecked, as are the density, the permittivity and the bonds.", "properties": {}}, "caveats": ["The potential feels no long-range field, and it sets where the ions near the interface end up, and so the interface's dipole. Melting eight pairs again in r²SCAN moved their mean barriers by up to 0.7 eV, and the standard errors leave that out.", "A stack has a gap if r²SCAN gives it over 0.3 eV at its one k-point. The others are averaged in, and the mean is unsound if they are the majority.", "By our own rule, a cell is partly crystallised if its cations' strongest Bragg peak is over half a perfect crystal's. Glassy ones have 0.15 to 0.4 of it, and some lie between.", "The hybrid's gaps of these glasses can miss those of real films by about 2 eV either way. Silica's is 9.9 eV against a measured 8.9 (Afanas'ev and Stesmans, 2000)."], "this_stack": {"electron_barrier_ev": 3.027, "hole_barrier_ev": 3.177, "r2scan_gap_at_one_k_point_ev": 1.491}, "mean_of_all_stacks": {"electron_barrier_ev": 3.076, "hole_barrier_ev": 3.131, "percent_with_a_gap": 100.0}, "partly_crystallised": false, "strongest_bragg_peak_of_the_cations": 0.162, "mean_atom_of_the_channel_faces": {"bonds_to_insulator_anions": 2.188, "bonds_to_insulator_cations": 0.0, "bonds_along_the_face": 0.0, "share_with_under_four_bonds": 0.062}, "largest_force_left_ev_angstrom": 0.071, "quench_ps": 13.8, "structure_from_learned_potential": {"lattice_angstrom": [[11.782, 0.0, 0.0], [0.0, 11.782, 0.0], [0.0, 0.0, 34.207]], "sites_fractional": [["Ga", 0.0177, 0.0191, 0.4288], ["In", 0.2382, 0.2264, 0.425], ["Ga", 0.993, 0.5095, 0.4303], ["In", 0.2835, 0.8094, 0.4489], ["Ga", 0.5042, 0.0052, 0.4186], ["In", 0.7079, 0.2209, 0.4403], ["Ga", 0.5022, 0.5077, 0.4238], ["In", 0.7269, 0.738, 0.4359], ["As", 0.1129, 0.3792, 0.3898], ["As", 0.3848, 0.1305, 0.3796], ["As", 0.1289, 0.8762, 0.3927], ["As", 0.3799, 0.6498, 0.3927], ["As", 0.6189, 0.3685, 0.3874], ["As", 0.8781, 0.1365, 0.3925], ["As", 0.6184, 0.8671, 0.3838], ["As", 0.8857, 0.6417, 0.3883], ["Ga", 0.9968, 0.2537, 0.346], ["In", 0.247, 0.9961, 0.3431], ["Ga", 0.0055, 0.7554, 0.3453], ["In", 0.2548, 0.5081, 0.348], ["Ga", 0.5047, 0.2571, 0.342], ["In", 0.7563, 0.0039, 0.3455], ["Ga", 0.4964, 0.7493, 0.3435], ["In", 0.7557, 0.5031, 0.3464], ["As", 0.1151, 0.125, 0.3014], ["As", 0.385, 0.375, 0.3014], ["As", 0.1151, 0.625, 0.3014], ["As", 0.385, 0.875, 0.3014], ["As", 0.6151, 0.125, 0.3014], ["As", 0.885, 0.375, 0.3014], ["As", 0.6151, 0.625, 0.3014], ["As", 0.885, 0.875, 0.3014], ["Ga", 0.0, 0.0, 0.2583], ["In", 0.25, 0.25, 0.2583], ["Ga", 0.0, 0.5, 0.2583], ["In", 0.25, 0.75, 0.2583], ["Ga", 0.5, 0.0, 0.2583], ["In", 0.75, 0.25, 0.2583], ["Ga", 0.5, 0.5, 0.2583], ["In", 0.75, 0.75, 0.2583], ["As", 0.1151, 0.375, 0.2153], ["As", 0.385, 0.125, 0.2153], ["As", 0.1151, 0.875, 0.2153], ["As", 0.385, 0.625, 0.2153], ["As", 0.6151, 0.375, 0.2153], ["As", 0.885, 0.125, 0.2153], ["As", 0.6151, 0.875, 0.2153], ["As", 0.885, 0.625, 0.2153], ["Ga", 0.0, 0.25, 0.1722], ["In", 0.25, 0.0, 0.1722], ["Ga", 0.0, 0.75, 0.1722], ["In", 0.25, 0.5, 0.1722], ["Ga", 0.5, 0.25, 0.1722], ["In", 0.75, 0.0, 0.1722], ["Ga", 0.5, 0.75, 0.1722], ["In", 0.75, 0.5, 0.1722], ["As", 0.1151, 0.125, 0.1292], ["As", 0.385, 0.375, 0.1292], ["As", 0.1151, 0.625, 0.1292], ["As", 0.385, 0.875, 0.1292], ["As", 0.6151, 0.125, 0.1292], ["As", 0.885, 0.375, 0.1292], ["As", 0.6151, 0.625, 0.1292], ["As", 0.885, 0.875, 0.1292], ["Ga", 0.9963, 0.0016, 0.0842], ["In", 0.2427, 0.2607, 0.0872], ["Ga", 0.0027, 0.4972, 0.0856], ["In", 0.2451, 0.758, 0.0866], ["Ga", 0.5025, 0.9959, 0.0883], ["In", 0.7535, 0.2487, 0.0854], ["Ga", 0.499, 0.4998, 0.0869], ["In", 0.7606, 0.7417, 0.0854], ["As", 0.1267, 0.3909, 0.0398], ["As", 0.3669, 0.1153, 0.0506], ["As", 0.1175, 0.8831, 0.0404], ["As", 0.3877, 0.6354, 0.0468], ["As", 0.6183, 0.3789, 0.0425], ["As", 0.8935, 0.1381, 0.0384], ["As", 0.635, 0.8872, 0.0462], ["As", 0.8896, 0.6103, 0.0404], ["Ga", 0.026, 0.2608, 0.9942], ["In", 0.2229, 0.0374, 0.9964], ["Ga", 0.0163, 0.7403, 0.0019], ["In", 0.2543, 0.5335, 0.998], ["Ga", 0.5153, 0.2148, 0.0195], ["In", 0.743, 0.0317, 0.9967], ["Ga", 0.5299, 0.7432, 0.011], ["In", 0.7412, 0.5049, 0.9921], ["O", 0.0693, 0.518, 0.7404], ["O", 0.7772, 0.0794, 0.6687], ["O", 0.4688, 0.7333, 0.6748], ["Zr", 0.4695, 0.7932, 0.5464], ["O", 0.294, 0.0202, 0.5218], ["Zr", 0.7505, 0.5009, 0.4841], ["O", 0.3653, 0.1799, 0.7481], ["O", 0.8501, 0.9131, 0.5283], ["O", 0.7019, 0.0015, 0.9392], ["Si", 0.9559, 0.9449, 0.8422], ["Zr", 0.4481, 0.0633, 0.5015], ["O", 0.6384, 0.6644, 0.7256], ["O", 0.485, 0.6867, 0.8869], ["Si", 0.1138, 0.4982, 0.5118], ["O", 0.8828, 0.2104, 0.5524], ["Si", 0.995, 0.8001, 0.6909], ["O", 0.7239, 0.8754, 0.7615], ["O", 0.2085, 0.221, 0.5629], ["O", 0.1689, 0.5909, 0.5417], ["O", 0.0688, 0.5662, 0.4733], ["O", 0.342, 0.7561, 0.5049], ["O", 0.5826, 0.2807, 0.894], ["O", 0.3857, 0.554, 0.83], ["O", 0.9215, 0.0781, 0.8368], ["O", 0.1222, 0.1146, 0.4558], ["O", 0.4306, 0.7409, 0.7719], ["O", 0.3618, 0.0185, 0.6833], ["O", 0.609, 0.6261, 0.987], ["O", 0.0304, 0.091, 0.6158], ["Si", 0.0276, 0.3963, 0.8258], ["Zr", 0.4467, 0.3117, 0.7237], ["O", 0.9178, 0.9144, 0.6981], ["O", 0.0682, 0.7642, 0.9024], ["Zr", 0.2047, 0.7515, 0.5437], ["O", 0.7661, 0.4368, 0.7699], ["Zr", 0.2205, 0.4957, 0.7632], ["Si", 0.802, 0.9601, 0.4857], ["O", 0.7766, 0.0943, 0.4882], ["O", 0.4688, 0.4863, 0.7623], ["O", 0.2933, 0.6276, 0.7277], ["O", 0.7846, 0.2247, 0.7954], ["O", 0.3736, 0.3256, 0.6014], ["Zr", 0.9105, 0.5501, 0.7479], ["O", 0.5882, 0.6715, 0.5351], ["O", 0.1173, 0.8004, 0.7109], ["Zr", 0.9252, 0.0481, 0.5719], ["O", 0.953, 0.3522, 0.9599], ["O", 0.7832, 0.5893, 0.9366], ["O", 0.5737, 0.1091, 0.9869], ["O", 0.8696, 0.9121, 0.6086], ["O", 0.7502, 0.4233, 0.8736], ["O", 0.5272, 0.1885, 0.5385], ["O", 0.967, 0.2311, 0.669], ["Zr", 0.7715, 0.5374, 0.8264], ["O", 0.5641, 0.4989, 0.911], ["Zr", 0.4808, 0.7745, 0.8273], ["Si", 0.118, 0.6513, 0.9244], ["O", 0.8252, 0.6998, 0.5934], ["Zr", 0.75, 0.7777, 0.7172], ["Si", 0.9109, 0.1698, 0.8008], ["O", 0.5621, 0.112, 0.4551], ["O", 0.6037, 0.2891, 0.7478], ["O", 0.7308, 0.3758, 0.9454], ["O", 0.4911, 0.4862, 0.6835], ["Si", 0.3441, 0.3716, 0.4892], ["O", 0.1835, 0.2484, 0.6388], ["O", 0.4838, 0.9439, 0.8175], ["O", 0.8398, 0.6741, 0.4856], ["O", 0.5244, 0.3688, 0.8253], ["Si", 0.4307, 0.0987, 0.6527], ["O", 0.9111, 0.7069, 0.714], ["Zr", 0.6061, 0.6707, 0.9281], ["Si", 0.5255, 0.0409, 0.8467], ["O", 0.8515, 0.6344, 0.8633], ["O", 0.106, 0.0936, 0.6916], ["O", 0.7379, 0.065, 0.5783], ["O", 0.9941, 0.3921, 0.8719], ["O", 0.1675, 0.6977, 0.7958], ["O", 0.9217, 0.9243, 0.4614], ["Zr", 0.3813, 0.5308, 0.8934], ["O", 0.0014, 0.271, 0.8072], ["O", 0.2585, 0.9418, 0.7594], ["Zr", 0.897, 0.4413, 0.9159], ["O", 0.214, 0.4099, 0.4988], ["O", 0.1208, 0.1571, 0.9751], ["O", 0.4547, 0.2207, 0.6736], ["Si", 0.2766, 0.2285, 0.6036], ["O", 0.7013, 0.8836, 0.4697], ["Zr", 0.7031, 0.9892, 0.6304], ["Zr", 0.8324, 0.3535, 0.6693], ["O", 0.687, 0.3169, 0.5722], ["O", 0.8636, 0.4861, 0.6979], ["O", 0.1467, 0.6687, 0.9715], ["Zr", 0.1738, 0.1269, 0.516], ["Zr", 0.6782, 0.6238, 0.5792], ["O", 0.8665, 0.4417, 0.4511], ["Si", 0.7708, 0.8084, 0.8002], ["Si", 0.9273, 0.7863, 0.6035], ["Si", 0.5774, 0.7454, 0.6482], ["O", 0.2163, 0.6198, 0.8926], ["O", 0.5183, 0.8104, 0.9609], ["O", 0.6721, 0.388, 0.6553], ["O", 0.5547, 0.4927, 0.6012], ["Si", 0.0793, 0.1678, 0.6511], ["O", 0.6287, 0.578, 0.451], ["O", 0.3266, 0.8087, 0.8489], ["O", 0.6749, 0.8352, 0.6652], ["O", 0.715, 0.7885, 0.9111], ["O", 0.5231, 0.9738, 0.8906], ["O", 0.1202, 0.8046, 0.4932], ["O", 0.4547, 0.1595, 0.8482], ["Si", 0.7357, 0.3028, 0.7589], ["O", 0.8029, 0.6783, 0.7839], ["O", 0.6467, 0.6195, 0.6463], ["O", 0.3239, 0.2306, 0.4837], ["O", 0.5727, 0.7745, 0.6018], ["O", 0.8894, 0.9065, 0.8831], ["O", 0.0171, 0.7825, 0.5652], ["O", 0.9953, 0.7638, 0.6444], ["O", 0.6017, 0.5811, 0.8189], ["Zr", 0.2401, 0.7763, 0.7515], ["O", 0.0022, 0.5771, 0.9259], ["Si", 0.5846, 0.4896, 0.6492], ["O", 0.3302, 0.7847, 0.5793], ["Zr", 0.9555, 0.7876, 0.5052], ["O", 0.7093, 0.324, 0.4923], ["Zr", 0.7196, 0.9475, 0.8845], ["O", 0.1545, 0.4314, 0.8137], ["O", 0.9442, 0.099, 0.7616], ["Zr", 0.173, 0.7659, 0.8498], ["O", 0.0871, 0.912, 0.8415], ["O", 0.3505, 0.004, 0.958], ["O", 0.9398, 0.4916, 0.8068], ["O", 0.9009, 0.401, 0.6173], ["O", 0.5454, 0.0373, 0.6372], ["O", 0.4333, 0.4074, 0.5229], ["O", 0.3907, 0.4204, 0.4485], ["O", 0.3464, 0.1137, 0.6147], ["O", 0.3786, 0.3621, 0.8815], ["O", 0.6765, 0.8156, 0.8349], ["Zr", 0.4694, 0.6282, 0.7241], ["Zr", 0.5062, 0.9787, 0.9487], ["O", 0.8115, 0.2548, 0.7211], ["O", 0.5225, 0.9446, 0.532], ["O", 0.7686, 0.5113, 0.5444], ["Si", 0.495, 0.4963, 0.8089], ["Si", 0.6524, 0.3928, 0.9068], ["Zr", 0.7026, 0.1855, 0.5365], ["Zr", 0.8835, 0.7294, 0.9129], ["Zr", 0.5083, 0.3457, 0.5688], ["Si", 0.479, 0.29, 0.8616], ["O", 0.6621, 0.0603, 0.8459], ["O", 0.917, 0.7892, 0.9662], ["O", 0.3985, 0.9508, 0.4546], ["O", 0.0471, 0.0331, 0.5335], ["Zr", 0.2639, 0.071, 0.7253], ["O", 0.8906, 0.8679, 0.8101], ["O", 0.2891, 0.3823, 0.7315], ["O", 0.342, 0.5173, 0.9485], ["Zr", 0.9134, 0.0929, 0.7056], ["Zr", 0.8747, 0.3788, 0.5637], ["O", 0.0111, 0.4317, 0.5336]]}, "structure_after_r2scan": {"lattice_angstrom": [[11.782, 0.0, 0.0], [0.0, 11.782, 0.0], [0.0, 0.0, 34.207]], "sites_fractional": [["Ga", 0.0123, 0.0128, 0.427], ["In", 0.2352, 0.2194, 0.4241], ["Ga", 0.9872, 0.5002, 0.4284], ["In", 0.2796, 0.8014, 0.4486], ["Ga", 0.5016, 0.9984, 0.4172], ["In", 0.7047, 0.213, 0.4395], ["Ga", 0.4973, 0.4988, 0.4235], ["In", 0.7196, 0.7264, 0.4349], ["As", 0.1114, 0.3728, 0.389], ["As", 0.3833, 0.1268, 0.3791], ["As", 0.126, 0.87, 0.3921], ["As", 0.3781, 0.6451, 0.3929], ["As", 0.6158, 0.3626, 0.3872], ["As", 0.8755, 0.1345, 0.3916], ["As", 0.6167, 0.8611, 0.3831], ["As", 0.8838, 0.6385, 0.3878], ["Ga", 0.9957, 0.2508, 0.3452], ["In", 0.2441, 0.9926, 0.3432], ["Ga", 0.0031, 0.7533, 0.345], ["In", 0.2527, 0.5051, 0.3482], ["Ga", 0.502, 0.2542, 0.3416], ["In", 0.7539, 0.0007, 0.3456], ["Ga", 0.4932, 0.7458, 0.3431], ["In", 0.7527, 0.4996, 0.3467], ["As", 0.1151, 0.125, 0.3014], ["As", 0.385, 0.375, 0.3014], ["As", 0.1151, 0.625, 0.3014], ["As", 0.385, 0.875, 0.3014], ["As", 0.6151, 0.125, 0.3014], ["As", 0.885, 0.375, 0.3014], ["As", 0.6151, 0.625, 0.3014], ["As", 0.885, 0.875, 0.3014], ["Ga", 0.0, 0.0, 0.2583], ["In", 0.25, 0.25, 0.2583], ["Ga", 0.0, 0.5, 0.2583], ["In", 0.25, 0.75, 0.2583], ["Ga", 0.5, 0.0, 0.2583], ["In", 0.75, 0.25, 0.2583], ["Ga", 0.5, 0.5, 0.2583], ["In", 0.75, 0.75, 0.2583], ["As", 0.1151, 0.375, 0.2153], ["As", 0.385, 0.125, 0.2153], ["As", 0.1151, 0.875, 0.2153], ["As", 0.385, 0.625, 0.2153], ["As", 0.6151, 0.375, 0.2153], ["As", 0.885, 0.125, 0.2153], ["As", 0.6151, 0.875, 0.2153], ["As", 0.885, 0.625, 0.2153], ["Ga", 0.0, 0.25, 0.1722], ["In", 0.25, 0.0, 0.1722], ["Ga", 0.0, 0.75, 0.1722], ["In", 0.25, 0.5, 0.1722], ["Ga", 0.5, 0.25, 0.1722], ["In", 0.75, 0.0, 0.1722], ["Ga", 0.5, 0.75, 0.1722], ["In", 0.75, 0.5, 0.1722], ["As", 0.1151, 0.125, 0.1292], ["As", 0.385, 0.375, 0.1292], ["As", 0.1151, 0.625, 0.1292], ["As", 0.385, 0.875, 0.1292], ["As", 0.6151, 0.125, 0.1292], ["As", 0.885, 0.375, 0.1292], ["As", 0.6151, 0.625, 0.1292], ["As", 0.885, 0.875, 0.1292], ["Ga", 0.998, 0.9987, 0.0837], ["In", 0.2462, 0.2566, 0.0872], ["Ga", 0.004, 0.4952, 0.0858], ["In", 0.2458, 0.7565, 0.0861], ["Ga", 0.5039, 0.9938, 0.0879], ["In", 0.7541, 0.2469, 0.0852], ["Ga", 0.5001, 0.4971, 0.0868], ["In", 0.7617, 0.7401, 0.0852], ["As", 0.1258, 0.3843, 0.0403], ["As", 0.3652, 0.1076, 0.0495], ["As", 0.1162, 0.8774, 0.0388], ["As", 0.3867, 0.6296, 0.0465], ["As", 0.6135, 0.3709, 0.0418], ["As", 0.8923, 0.1323, 0.0381], ["As", 0.6324, 0.8813, 0.045], ["As", 0.8878, 0.6038, 0.0405], ["Ga", 0.0265, 0.252, 0.9951], ["In", 0.224, 0.0302, 0.9944], ["Ga", 0.0152, 0.7286, 0.0015], ["In", 0.2546, 0.5233, 0.9984], ["Ga", 0.5125, 0.2064, 0.0174], ["In", 0.7404, 0.0252, 0.9964], ["Ga", 0.5296, 0.7335, 0.0102], ["In", 0.7417, 0.4923, 0.9929], ["O", 0.0881, 0.566, 0.7522], ["O", 0.775, 0.0636, 0.6655], ["O", 0.4663, 0.7198, 0.6781], ["Zr", 0.4587, 0.7833, 0.547], ["O", 0.2861, 0.0076, 0.5181], ["Zr", 0.748, 0.4898, 0.483], ["O", 0.3476, 0.1587, 0.7423], ["O", 0.8458, 0.9015, 0.5258], ["O", 0.703, 0.9894, 0.9387], ["Si", 0.9578, 0.9242, 0.8416], ["Zr", 0.4417, 0.0524, 0.4999], ["O", 0.6521, 0.6454, 0.7211], ["O", 0.488, 0.6652, 0.8858], ["Si", 0.1062, 0.4833, 0.5101], ["O", 0.8782, 0.1976, 0.5509], ["Si", 0.9805, 0.7782, 0.6845], ["O", 0.735, 0.8551, 0.7625], ["O", 0.2005, 0.2067, 0.5615], ["O", 0.1632, 0.5736, 0.5404], ["O", 0.0635, 0.5531, 0.4718], ["O", 0.3354, 0.7449, 0.5044], ["O", 0.5787, 0.2645, 0.8954], ["O", 0.3748, 0.5151, 0.8243], ["O", 0.9052, 0.0508, 0.8345], ["O", 0.1162, 0.1092, 0.4538], ["O", 0.4877, 0.7089, 0.779], ["O", 0.3593, 0.0028, 0.6788], ["O", 0.6099, 0.6155, 0.9872], ["O", 0.028, 0.0712, 0.6132], ["Si", 0.0201, 0.365, 0.8273], ["Zr", 0.4408, 0.2958, 0.7248], ["O", 0.9046, 0.8923, 0.6935], ["O", 0.0697, 0.7521, 0.9029], ["Zr", 0.1953, 0.7353, 0.5422], ["O", 0.7626, 0.4156, 0.767], ["Zr", 0.2391, 0.4913, 0.7794], ["Si", 0.7972, 0.95, 0.4835], ["O", 0.7741, 0.0845, 0.4864], ["O", 0.4934, 0.4661, 0.7612], ["O", 0.3079, 0.6246, 0.7388], ["O", 0.7767, 0.2025, 0.7927], ["O", 0.3631, 0.3168, 0.5992], ["Zr", 0.9249, 0.5402, 0.7501], ["O", 0.5703, 0.6557, 0.5355], ["O", 0.1053, 0.7814, 0.701], ["Zr", 0.9201, 0.0348, 0.569], ["O", 0.9531, 0.3468, 0.962], ["O", 0.7833, 0.5738, 0.9371], ["O", 0.5723, 0.0993, 0.9856], ["O", 0.8634, 0.8977, 0.605], ["O", 0.749, 0.4001, 0.8749], ["O", 0.5212, 0.1769, 0.5373], ["O", 0.967, 0.2089, 0.6678], ["Zr", 0.7716, 0.5092, 0.8266], ["O", 0.5641, 0.4815, 0.9131], ["Zr", 0.4964, 0.7736, 0.8307], ["Si", 0.1192, 0.6376, 0.924], ["O", 0.809, 0.6885, 0.5885], ["Zr", 0.7492, 0.7711, 0.7143], ["Si", 0.9004, 0.1443, 0.799], ["O", 0.5591, 0.103, 0.4545], ["O", 0.5986, 0.2633, 0.7454], ["O", 0.7303, 0.3594, 0.9468], ["O", 0.49, 0.4707, 0.6842], ["Si", 0.3386, 0.3601, 0.4883], ["O", 0.1802, 0.2278, 0.6381], ["O", 0.4934, 0.9389, 0.8146], ["O", 0.8344, 0.6605, 0.4838], ["O", 0.5138, 0.3351, 0.8237], ["Si", 0.4277, 0.0906, 0.6505], ["O", 0.9025, 0.6863, 0.7104], ["Zr", 0.6088, 0.6549, 0.9282], ["Si", 0.527, 0.0272, 0.8479], ["O", 0.8482, 0.6085, 0.864], ["O", 0.1023, 0.066, 0.6889], ["O", 0.7332, 0.0511, 0.5756], ["O", 0.9858, 0.3639, 0.8729], ["O", 0.1775, 0.6856, 0.8053], ["O", 0.9161, 0.9149, 0.4585], ["Zr", 0.3817, 0.5158, 0.8944], ["O", 0.9938, 0.2413, 0.8079], ["O", 0.2503, 0.8966, 0.7539], ["Zr", 0.8941, 0.4263, 0.9167], ["O", 0.2063, 0.3942, 0.497], ["O", 0.1226, 0.1523, 0.9741], ["O", 0.4486, 0.2116, 0.6723], ["Si", 0.2709, 0.2155, 0.6017], ["O", 0.696, 0.8735, 0.468], ["Zr", 0.6973, 0.9754, 0.6275], ["Zr", 0.848, 0.3441, 0.6707], ["O", 0.6825, 0.3013, 0.5715], ["O", 0.9242, 0.4521, 0.7024], ["O", 0.1453, 0.6543, 0.9713], ["Zr", 0.1666, 0.1153, 0.5139], ["Zr", 0.6638, 0.6072, 0.5783], ["O", 0.8598, 0.431, 0.4479], ["Si", 0.7802, 0.7842, 0.8004], ["Si", 0.914, 0.7704, 0.5984], ["Si", 0.5672, 0.7349, 0.6483], ["O", 0.2228, 0.6112, 0.8935], ["O", 0.5169, 0.7965, 0.9595], ["O", 0.6903, 0.3959, 0.6603], ["O", 0.5549, 0.4689, 0.6033], ["Si", 0.0776, 0.1437, 0.6492], ["O", 0.6244, 0.567, 0.4509], ["O", 0.3412, 0.8081, 0.8524], ["O", 0.6663, 0.8258, 0.6635], ["O", 0.7162, 0.774, 0.911], ["O", 0.5273, 0.9446, 0.8889], ["O", 0.1156, 0.7903, 0.4907], ["O", 0.4468, 0.138, 0.8535], ["Si", 0.7308, 0.2832, 0.7563], ["O", 0.8052, 0.6523, 0.7856], ["O", 0.6374, 0.6108, 0.644], ["O", 0.3212, 0.2191, 0.4825], ["O", 0.5569, 0.7646, 0.6019], ["O", 0.8924, 0.8855, 0.8823], ["O", 0.0061, 0.7655, 0.5612], ["O", 0.9782, 0.7383, 0.639], ["O", 0.6031, 0.5399, 0.8254], ["Zr", 0.1931, 0.7395, 0.7491], ["O", 0.005, 0.5612, 0.9233], ["Si", 0.5857, 0.4778, 0.6512], ["O", 0.3165, 0.7724, 0.5785], ["Zr", 0.9504, 0.7763, 0.5013], ["O", 0.7069, 0.3132, 0.4918], ["Zr", 0.725, 0.9354, 0.8845], ["O", 0.1478, 0.4015, 0.8171], ["O", 0.9355, 0.075, 0.7595], ["Zr", 0.1864, 0.7703, 0.8541], ["O", 0.0919, 0.9103, 0.8421], ["O", 0.3529, 0.9921, 0.9566], ["O", 0.9385, 0.4604, 0.8058], ["O", 0.9019, 0.3839, 0.6162], ["O", 0.5442, 0.033, 0.6351], ["O", 0.4267, 0.396, 0.5224], ["O", 0.3848, 0.4106, 0.4476], ["O", 0.3469, 0.1039, 0.6115], ["O", 0.3762, 0.3474, 0.883], ["O", 0.688, 0.8025, 0.8354], ["Zr", 0.4828, 0.6165, 0.7285], ["Zr", 0.5083, 0.9641, 0.9476], ["O", 0.8082, 0.2354, 0.7186], ["O", 0.5133, 0.9335, 0.5311], ["O", 0.7581, 0.4972, 0.5438], ["Si", 0.4979, 0.4662, 0.8084], ["Si", 0.651, 0.3747, 0.9083], ["Zr", 0.6959, 0.1729, 0.5349], ["Zr", 0.8845, 0.7128, 0.9119], ["Zr", 0.5013, 0.3316, 0.5682], ["Si", 0.4736, 0.2703, 0.8637], ["O", 0.6621, 0.0537, 0.849], ["O", 0.9169, 0.7728, 0.9648], ["O", 0.3955, 0.9415, 0.4525], ["O", 0.0414, 0.0184, 0.5304], ["Zr", 0.2587, 0.0352, 0.722], ["O", 0.9056, 0.8355, 0.8098], ["O", 0.2966, 0.3804, 0.744], ["O", 0.3452, 0.5036, 0.9489], ["Zr", 0.9066, 0.0741, 0.7032], ["Zr", 0.8671, 0.3651, 0.5629], ["O", 0.0006, 0.4177, 0.5307]]}, "definitions": "The barrier for holes is the channel's valence edge less the insulator's, and that for electrons is the insulator's conduction edge less the channel's. By our own rule, the glass's valence edge passes over one filled level for every 20 anions, which in oxides usually puts it 0.2 to 0.7 eV under the highest, and with nitrogen can put it further. Its conduction edge passes over up to as many empty levels that are spread over fewer than ten atoms.", "run_times": ["r²SCAN and HSE06 on the channel's crystal in our DFT code (8 atoms): 279 s on 16 vCPUs (AMD EPYC).", "melt, quench and vibrations of the glass with PET-MAD, 6 runs (105 atoms): 1,181 to 1,304 s each on 4 vCPUs (Intel Xeon).", "r²SCAN relaxation of the glass in our DFT code, 6 runs (105 atoms): 92 to 478 s each on 16 vCPUs (AMD EPYC, Intel Xeon).", "levels of the glass in our DFT code, once with HSE06 and twice with dielectric-dependent PBE0, 6 runs (105 atoms): 206 to 408 s each on 16 vCPUs (AMD EPYC, Intel Xeon).", "melt and quench of the insulator on the channel with PET-MAD, 10 runs (250 atoms): 950 to 1,869 s each on 16 vCPUs (AMD EPYC, Intel Xeon).", "r²SCAN relaxation of the stack in our DFT code, 10 runs (250 atoms): 314 to 780 s each on 16 vCPUs (AMD EPYC, Intel Xeon)."]}